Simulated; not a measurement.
{"formula": "La2B4O9", "space_group": "P-1", "property": "relaxed structure and formation energy", "method": {"name": "r²SCAN", "program": "dft", "known_error": "On oxides and halides in our tests, it missed measured formation enthalpies by 0.07 eV per atom and volumes by 1% on average. Its competing phases and elements may have used any of our builds. Put on one zero, their energies agreed within 0.13 meV per atom in nine of ten, but about one magnetic run in fifty ended in another state."}, "notes": ["A learned potential took the relaxation's first steps, and DFT finished it. No distortion of lower symmetry was looked for, except any that an order of spins or orbitals brings, so the crystal may be unstable against one.", "The hull is built from a list of measured and predicted phases of these elements, in the same method. Most of those were relaxed by a learned potential and then loosely by DFT, which in a few left the potential's cell as it was.", "A label such as La1 counts that element's sites, in the structure's order.", "The formation energy is relative to double hcp La, α-rhombohedral B and O₂ molecules.", "Our list of phases has no other structure of this formula, so none was compared.", "The relaxed crystal is itself among the listed phases, one from the Materials Project.", "The gap in r²SCAN is typically 20 to 30% too narrow, by our tests."], "values": {"formation_energy_eV_per_atom": -3.099, "energy_above_hull_meV_per_atom": 5, "cohesive_energy_eV_per_atom": 6.98, "band_gap_eV": 5.29, "gap_is_direct": false, "least_direct_gap_eV": 5.3, "density_g_per_cm3": 4.98, "volume_Å3_per_atom": 10.33, "magnetic_order": "none", "dimensions_of_bonding": 3, "is_polar": false, "nearest_neighbours_Å": {"B–O": 1.37, "La–O": 2.39}, "neighbours": {"La1": "10 O at 2.39 to 2.75 Å", "La2": "9 O at 2.42 to 2.86 Å [1 more O at 3.61 Å]", "B1 and B3": "4 O at 1.44 to 1.56 Å", "B2": "4 O at 1.43 to 1.49 Å", "B4": "3 O (2 at 1.37 and 1 at 1.40 Å)", "O1, O2 and O4": "2 B at 1.46 to 1.56 Å (114 to 124° apart) and 2 La at 2.61 to 2.75 Å", "O3, O6 and O9": "1 B at 1.37 to 1.48 Å and 3 La at 2.39 to 2.72 Å", "O5 and O7": "2 B at 1.37 to 1.49 Å (119 to 126° apart) and 1 La at 2.42 to 2.63 Å", "O8": "2 B at 1.40 and 1.51 Å (148° apart) and 2 La at 2.61 and 2.86 Å"}, "shortest_distances_of_other_pairs_Å": {"La–B": 2.86, "La–La": 3.88}, "lowest_mixture_of_other_formulas": [{"formula": "La4B14O27", "space_group": "C2/c", "share_of_atoms": 0.6, "formation_energy_eV_per_atom": -2.945, "structure_is_from": "the Materials Project"}, {"formula": "LaBO3", "space_group": "Pnma", "share_of_atoms": 0.4, "formation_energy_eV_per_atom": -3.343, "structure_is_from": "the Materials Project"}], "energy_above_that_mixture_meV_per_atom": 5}, "structure": {"cell": {"a": 6.348, "b": 6.722, "c": 7.707, "alpha": 101.7, "beta": 96.57, "gamma": 102.61}, "sites": [["La", "2i", 0.0414, 0.0936, 0.2811], ["La", "2i", 0.3853, 0.679, 0.3565], ["B", "2i", 0.1291, 0.3574, 0.6579], ["B", "2i", 0.1632, 0.6689, 0.9239], ["B", "2i", 0.2233, 0.3352, 0.9804], ["B", "2i", 0.4928, 0.1568, 0.1824], ["O", "2i", 0.008, 0.7734, 0.0132], ["O", "2i", 0.0485, 0.5327, 0.7508], ["O", "2i", 0.0676, 0.8102, 0.4337], ["O", "2i", 0.257, 0.2675, 0.7957], ["O", "2i", 0.2688, 0.5605, 0.0341], ["O", "2i", 0.2764, 0.4061, 0.5319], ["O", "2i", 0.3181, 0.8494, 0.8849], ["O", "2i", 0.353, 0.2763, 0.1308], ["O", "2i", 0.4389, 0.0586, 0.3161]], "relaxed_in": "r²SCAN", "before_relaxation": {"source": "a calculated one from the Materials Project", "space_group": "P-1", "cell": {"a": 6.345, "b": 6.711, "c": 7.703, "alpha": 101.79, "beta": 96.57, "gamma": 102.6}, "sites": [["La", "2i", 0.0421, 0.0933, 0.2813], ["La", "2i", 0.3858, 0.6792, 0.3568], ["B", "2i", 0.1291, 0.358, 0.6576], ["B", "2i", 0.1628, 0.6702, 0.9246], ["B", "2i", 0.2247, 0.3353, 0.9804], ["B", "2i", 0.4932, 0.1556, 0.1817], ["O", "2i", 0.0069, 0.7745, 0.0136], ["O", "2i", 0.0483, 0.5336, 0.7508], ["O", "2i", 0.0682, 0.8104, 0.4341], ["O", "2i", 0.2579, 0.268, 0.7951], ["O", "2i", 0.2687, 0.5613, 0.0346], ["O", "2i", 0.2765, 0.4064, 0.5311], ["O", "2i", 0.3176, 0.8514, 0.8858], ["O", "2i", 0.3545, 0.277, 0.1309], ["O", "2i", 0.4388, 0.0576, 0.3158]]}}, "notes_on_the_results": {"notes": ["Through its 10 O, La1 shares faces with 1 La and 1 B, edges with 4 La and 5 B, and corners with 2 La and 3 B. Through its 9 O, La2 shares a face with 1 La, edges with 4 La and 3 B, and corners with 2 La and 7 B. Through its 3 to 4 O, each B shares a face with 0 to 1 La, edges with 0 to 4 La, and corners with 1 to 4 La and 2 to 4 B (B–O–B 114 to 148°).", "No moments survive from a start with parallel spins.", "The band gap is indirect, from a point near k = (0.37, 0.31, −0.12) to the zone-boundary point k = (0, 0.5, −0.5). The least direct gap lies at the zone-boundary point k = (0, 0.5, −0.5). Here k is in the reciprocal axes of the conventional cell."]}, "run_times": {"relaxation_and_ground_state": ["The learned potential PET-MAD, first guess at the structure, which DFT may not use (30 atoms): 15 s on 4 vCPUs (Intel Xeon).", "r²SCAN single point (30 atoms, 36 k-points, spin-polarised): 72 s on 4 vCPUs (Intel Xeon Platinum 8488C).", "r²SCAN single point (30 atoms, 120 k-points): 9 s on 16 vCPUs (AMD EPYC).", "r²SCAN relaxation (30 atoms, 36 k-points, 7 steps): 10 s on 16 vCPUs (AMD EPYC).", "r²SCAN single point with band energies, 3 runs (30 atoms, 36 k-points): from 8 s (bands at 15 k-points) to 23 s (bands at 148 k-points) on 16 vCPUs (AMD EPYC), summing to 45 s.", "Together these used 23 vCPU-minutes."]}}